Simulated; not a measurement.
{"formula": "Sc3AgAl3Si2", "space_group": "P-62m", "property": "surface energy and work function", "of": {"face": "(1 0 -1 0)", "termination": "Sc, with Si at 0.51 Å beneath it as cut"}, "method": {"name": "r²SCAN on a slab", "program": "dft", "known_error": "In our r²SCAN tests, work functions were 0.2 eV too low on average and up to 0.7 (37 faces of 16 crystals), and five elements' mean surface energies within 21% of measurement; compounds' are untested."}, "notes": ["The surface stress is rough: in our test on one face of a metal, it went from 0.8 to 1.9 N/m with the mesh and the thickness.", "The cut breaks 14.7 Sc–Al (3.00 Å), 14.7 Sc–Sc (3.46 Å), 14.7 Sc–Si (2.85 Å) and 7.4 Al–Si (2.55 Å) bonds per nm², for the two new faces together.", "The slab is bare and stoichiometric. A learned potential (PET-OMat) chose its cut and starting positions, from which r²SCAN relaxed it. A reconstruction may have been missed, and no other thickness was tried."], "values": {"surface_energy_J_per_m2": 1.33, "work_function_eV": 3.24, "tensile_surface_stress_averaged_over_directions_N_per_m": 1.4, "outer_atoms_move_out_from_slab_middle_A": {"Sc": -0.14}}, "structure": {"cell": {"a": 6.679, "c": 4.073}, "sites": [["Sc", "3f", 0.4212, 0, 0], ["Ag", "1a", 0, 0, 0], ["Al", "3g", 0.7506, 0, 0.5], ["Si", "2d", "1/3", "2/3", 0.5]], "relaxed_in": "r²SCAN", "starting_structure": "a guess, made by putting other elements into another crystal's structure, and relaxing or resizing it with learned potentials", "slab": {"atoms": 27, "thickness_A": 17.4, "surface_cell": {"a": 4.07, "b": 6.68, "gamma": 90.0}}}, "ground_state": {"method": "r²SCAN", "program": "dft", "energy_above_hull_meV_per_atom": 13, "magnetic_order": "none"}, "notes_on_the_results": {"notes": ["Another cut of this face gives 1.35 J/m², as the mean of its two sides.", "Another cut of this face gives 1.32 J/m², as the mean of its two sides."]}, "run_times": {"this_property": ["The learned potential PET-OMat, first guess at the structure, which DFT may not use (9 atoms): 6 s on 4 vCPUs (AMD EPYC).", "The learned potential PET-OMat, screening and relaxations of candidate slabs, 3 runs (at most 112 atoms): from 53 s (1 face) to 2.4 min (11 faces) on 16 vCPUs, summing to 4.5 min.", "r²SCAN relaxation in a fixed cell, 6 runs (cell with vacuum): from 51 s (27 atoms, 54 k-points, 4 steps) to 2.0 min (54 atoms, 27 k-points, 5 steps) on 16 vCPUs (Intel Xeon), summing to 7.1 min.", "r²SCAN single point, 7 runs: from 38 s (36 atoms, 49 k-points, cell with vacuum) to 2.2 min (54 atoms, 70 k-points, cell with vacuum) on 16 vCPUs (Intel Xeon), summing to 8.1 min.", "r²SCAN single point, 3 runs (9 atoms): from 53 s (1,400 k-points) to 2.1 min (1,512 k-points) on 4 vCPUs (Intel Xeon), summing to 4.9 min.", "Together these used 5.6 vCPU-hours.", "These runs were for 6 cuts of its faces together."]}}